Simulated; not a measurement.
{"material": "amorphous SiO₂/largely crystalline HfO₂ with an oxide layer of 75% Ta and 25% Zr", "family": "dipole layers between amorphous silica and largely crystalline hafnia", "design": {"dopant": "Zr", "codopant": "Ta", "share": 75}, "added_cations_1e14_per_cm2": {"Ta": 5.44, "Zr": 1.81}, "method": "Learned potentials made this structure. NEP89 quenched the two films, and PET-MAD relaxed them, and then, with every mass set to 25 u, melted the middle of the stack at 5000 K, held it at 3200 K for 4.5 ps, cooled it to 1400 K in 9 ps and then to 100 K, and relaxed it. r²SCAN at 500 eV (PAW, Γ point, dipole correction) then relaxed it for up to 12 steps, towards 0.12 eV/Å. Atoms tagged 0 stayed where the potentials put them, and those tagged 2 moved as one body. The undoped stacks' and crystalline oxides' values were calculated beforehand in the DFT code, with the same PAW files. A threshold shift is the vacuum step of a blank, which is the same stack with a layer of HfO₂, less this stack's.", "check_against_measurements": "This method missed its check: for six elements, differences between mean shifts were 0.32 V off, where 0.25 was allowed and predicting no change gives 0.44. That supports a large change's direction, and not its size. The other quantities are unchecked. No measured shift was compared for Zr.", "limits": "There is no silicon channel, gate metal or fixed charge, and the layer was put at the interface by hand. The potentials have no explicit long-range electrostatics. PET-MAD's energies favour large dipoles more than r²SCAN's do, so it probably exaggerates differences between layers. The slab's free faces can set its gap. The melt's height is fixed by an assumed volume for each oxide, which the added thickness mostly repeats.", "note": "This is one small glass. Its step scatters from glass to glass by 0.6 to 1.2 V, depending on the layer, so only the mean of many is a prediction. A state's shares are as the DFT code divides it among the atoms, and another division would give other shares.", "zero_of_the_shifts": "The blank only adds HfO₂ to HfO₂, which should shift nothing, yet its vacuum step lies 0.26 ± 0.05 V from that of the stack with no layer, for an unknown cause. So the zero of these shifts is unsure by about that much, and those from the blank were mostly more negative than the measured ones. This layer's mean shift is negative from the blank and positive from the stack with no layer, so the calculation doesn't show which way it moves a threshold.", "threshold_shift_of_all_cells_V": {"mean": -0.092, "standard_error": 0.071, "cells": 126, "mean_from_the_stack_with_no_layer": 0.18}, "r2SCAN": {"vacuum_step_hafnia_less_silica_eV": -1.736, "slab_gap_eV": 3.894, "highest_filled_state_shares": {"O": 0.95, "Si": 0.0, "Hf": 0.02, "Ta": 0.02, "Zr": 0.0}, "lowest_empty_state_shares": {"O": 0.36, "Si": 0.0, "Hf": 0.07, "Ta": 0.56, "Zr": 0.01}, "threshold_shift_V": 0.047, "largest_force_left_eV_per_angstrom": 0.101, "dopants": {"Ta": {"effective_coordination_number": 4.87, "oxygen_bond_angstrom": 1.929, "share_of_its_oxygens_on_Si": 0.21, "share_of_its_oxygens_on_Hf": 0.46}, "Zr": {"effective_coordination_number": 5.29, "oxygen_bond_angstrom": 2.074, "share_of_its_oxygens_on_Si": 0.1, "share_of_its_oxygens_on_Hf": 0.7}}, "Si_O_Si_bridges": 45, "oxygens_on_one_Si": 6, "O_O_bonds": 0}, "structure_from_the_learned_potentials": {"cell_angstrom": [10.5, 10.5, 30.0], "elements": "O O O O O O O O O Si O O Si Si O Si Si Si O O O O O O O Si O O O O O Si O O O O O O O O O O Si Si Si O Si O O O Si O O O Si Si O O Si Si Si O Si O Si Si O O Si O Si Si O Hf O O O O O O O Hf Hf O O O Hf Hf O Hf O O O Hf Hf O Hf O O O Hf O O O O O O Hf O O O O Hf O O Hf O Hf Hf O O O O Hf O Hf O O O O O Hf O Hf Hf O Hf Hf O Hf O Hf O O O O O O O O O O Ta Ta O Ta O Ta O O O Zr O O O O O Ta O Zr Ta", "tags": "100100010010101110101101110110001101111000110010000000101110111110110000222121121221112121122211111112121211212221111122122112111222221221222122111111111111111111111111111", "positions_angstrom": [[4.464, 2.908, 8.677], [7.977, 2.748, 7.062], [0.426, 9.484, 7.644], [10.135, 2.43, 17.092], [2.584, 2.646, 5.934], [4.185, 0.449, 6.396], [9.515, 9.741, 5.458], [1.648, 5.876, 10.049], [2.039, 4.202, 7.961], [7.746, 1.691, 8.258], [0.123, 10.235, 12.795], [6.371, 1.012, 7.801], [3.3, 1.828, 9.225], [0.568, 9.525, 6.018], [3.913, 2.687, 12.856], [5.052, 4.319, 9.343], [1.698, 6.011, 11.658], [9.56, 9.828, 8.432], [6.416, 10.224, 10.452], [1.297, 8.131, 5.52], [8.712, 6.289, 10.17], [4.008, 0.532, 9.887], [8.597, 4.931, 5.82], [8.989, 8.286, 12.0], [7.503, 2.082, 9.819], [3.304, 3.507, 11.604], [0.085, 3.268, 6.432], [8.015, 5.897, 12.513], [4.67, 4.132, 10.922], [8.351, 9.051, 7.677], [9.152, 0.88, 8.262], [5.559, 10.349, 7.054], [9.468, 5.27, 17.507], [0.159, 6.286, 12.08], [2.138, 6.81, 7.696], [2.565, 2.602, 10.461], [9.891, 9.606, 10.027], [4.413, 8.899, 13.38], [2.252, 4.578, 12.193], [9.245, 4.48, 8.404], [2.243, 1.184, 8.087], [7.773, 6.522, 7.772], [9.126, 6.698, 11.688], [4.26, 7.81, 12.19], [9.147, 3.828, 6.896], [1.614, 5.299, 5.638], [5.514, 2.764, 13.133], [8.038, 7.598, 5.435], [1.598, 0.23, 5.685], [6.657, 4.666, 9.031], [1.607, 3.85, 6.442], [4.051, 5.562, 8.954], [10.165, 6.702, 6.8], [6.602, 9.758, 5.914], [7.156, 1.04, 11.029], [1.216, 6.734, 6.361], [9.983, 2.029, 14.131], [5.437, 6.706, 12.439], [4.994, 9.746, 9.843], [2.69, 1.112, 6.517], [6.567, 5.819, 13.21], [2.763, 7.136, 12.16], [9.535, 9.767, 11.633], [4.445, 8.52, 10.732], [0.013, 0.453, 14.286], [8.066, 5.465, 8.952], [6.267, 1.826, 12.088], [8.474, 0.48, 11.75], [8.619, 6.443, 6.399], [5.19, 9.317, 8.286], [2.451, 5.576, 8.709], [8.099, 9.102, 6.065], [5.48, 3.908, 22.748], [4.011, 7.408, 24.135], [2.715, 2.161, 24.51], [4.236, 7.304, 18.658], [5.157, 9.158, 24.561], [4.08, 2.017, 20.44], [8.546, 7.616, 16.357], [8.01, 3.909, 22.558], [6.974, 3.894, 19.119], [6.597, 5.658, 23.039], [1.346, 2.161, 23.035], [1.639, 2.213, 20.755], [1.614, 7.423, 18.99], [6.829, 6.188, 14.743], [1.348, 9.16, 23.033], [0.17, 5.744, 19.136], [10.408, 2.158, 24.562], [2.854, 0.302, 20.313], [3.99, 0.139, 15.71], [2.716, 9.162, 24.508], [2.714, 5.664, 24.509], [4.01, 0.408, 24.138], [8.344, 3.896, 20.551], [6.796, 9.077, 20.873], [2.992, 3.95, 20.393], [2.025, 5.83, 16.834], [1.762, 4.117, 18.692], [4.103, 9.126, 20.597], [5.519, 9.097, 19.047], [2.76, 7.41, 22.551], [1.563, 9.197, 20.86], [5.155, 5.657, 24.56], [4.206, 4.148, 15.91], [7.965, 5.661, 24.514], [6.961, 2.172, 20.959], [5.687, 2.311, 19.298], [0.23, 3.91, 22.749], [6.417, 0.426, 19.179], [0.231, 7.41, 22.748], [10.409, 9.16, 24.561], [9.261, 7.409, 24.141], [9.374, 9.202, 20.761], [9.374, 1.722, 20.07], [2.847, 7.528, 17.194], [9.337, 5.786, 20.725], [8.181, 7.445, 20.455], [4.009, 3.907, 24.139], [8.011, 0.409, 22.556], [4.371, 3.986, 18.763], [7.967, 2.161, 24.515], [8.012, 7.408, 22.556], [0.469, 2.289, 18.93], [1.636, 5.622, 20.865], [6.598, 2.16, 23.04], [6.764, 7.395, 18.972], [1.607, 9.077, 16.941], [4.214, 7.672, 15.791], [2.76, 0.41, 22.552], [5.482, 0.41, 22.748], [9.263, 0.408, 24.139], [0.232, 0.409, 22.744], [1.346, 5.661, 23.035], [3.006, 7.356, 20.499], [5.157, 2.158, 24.565], [6.598, 9.159, 23.038], [8.074, 0.282, 20.383], [5.484, 7.408, 22.747], [9.26, 3.909, 24.142], [7.966, 9.162, 24.513], [5.731, 5.615, 19.137], [2.758, 3.91, 22.554], [10.408, 5.66, 24.563], [8.907, 10.039, 18.327], [5.776, 2.246, 14.635], [2.412, 2.124, 17.376], [10.064, 3.899, 19.616], [4.188, 5.677, 20.616], [6.091, 4.27, 13.189], [3.712, 10.275, 18.385], [6.861, 5.654, 20.894], [2.581, 4.007, 16.783], [5.123, 9.212, 15.16], [9.521, 5.145, 14.905], [2.46, 0.302, 16.774], [9.466, 10.229, 15.26], [8.207, 5.8, 16.169], [5.808, 2.118, 17.285], [6.459, 5.228, 17.083], [6.026, 9.259, 17.042], [8.073, 9.491, 16.444], [9.573, 7.45, 18.907], [1.348, 3.712, 15.445], [7.935, 3.516, 15.826], [1.401, 0.575, 15.167], [6.875, 9.535, 14.707], [6.041, 3.438, 16.099], [1.285, 0.367, 18.823], [0.14, 9.119, 19.184], [9.923, 3.343, 15.47]]}, "structure_after_r2SCAN": {"cell_angstrom": [10.5, 10.5, 30.0], "elements": "O O O O O O O O O Si O O Si Si O Si Si Si O O O O O O O Si O O O O O Si O O O O O O O O O O Si Si Si O Si O O O Si O O O Si Si O O Si Si Si O Si O Si Si O O Si O Si Si O Hf O O O O O O O Hf Hf O O O Hf Hf O Hf O O O Hf Hf O Hf O O O Hf O O O O O O Hf O O O O Hf O O Hf O Hf Hf O O O O Hf O Hf O O O O O Hf O Hf Hf O Hf Hf O Hf O Hf O O O O O O O O O O Ta Ta O Ta O Ta O O O Zr O O O O O Ta O Zr Ta", "tags": "100100010010101110101101110110001101111000110010000000101110111110110000222121121221112121122211111112121211212221111122122112111222221221222122111111111111111111111111111", "positions_angstrom": [[4.466, 2.895, 8.696], [7.977, 2.748, 7.062], [0.426, 9.484, 7.644], [9.805, 1.82, 17.1], [2.584, 2.646, 5.934], [4.185, 0.449, 6.396], [9.515, 9.741, 5.458], [1.599, 5.818, 10.033], [2.039, 4.202, 7.961], [7.746, 1.691, 8.258], [0.012, 10.015, 12.814], [6.371, 1.012, 7.801], [3.299, 1.811, 9.227], [0.568, 9.525, 6.018], [3.849, 2.613, 12.814], [5.048, 4.314, 9.352], [1.618, 5.955, 11.64], [9.56, 9.828, 8.432], [6.405, 10.203, 10.427], [1.297, 8.131, 5.52], [8.689, 6.254, 10.184], [3.989, 0.508, 9.894], [8.597, 4.931, 5.82], [8.828, 8.208, 11.976], [7.511, 2.076, 9.817], [3.261, 3.481, 11.59], [0.085, 3.268, 6.432], [7.903, 5.808, 12.506], [4.633, 4.126, 10.928], [8.351, 9.051, 7.677], [9.152, 0.88, 8.262], [5.559, 10.349, 7.054], [9.412, 4.825, 17.263], [0.083, 6.238, 12.089], [2.138, 6.81, 7.696], [2.535, 2.587, 10.438], [9.847, 9.537, 10.022], [4.289, 8.713, 13.432], [2.199, 4.54, 12.192], [9.245, 4.48, 8.404], [2.243, 1.184, 8.087], [7.773, 6.522, 7.772], [9.034, 6.624, 11.716], [4.19, 7.713, 12.162], [9.147, 3.828, 6.896], [1.614, 5.299, 5.638], [5.441, 2.65, 13.121], [8.038, 7.598, 5.435], [1.598, 0.23, 5.685], [6.657, 4.666, 9.031], [1.607, 3.85, 6.442], [4.051, 5.562, 8.954], [10.165, 6.702, 6.8], [6.602, 9.758, 5.914], [7.144, 1.016, 11.002], [1.216, 6.734, 6.361], [9.71, 1.66, 14.257], [5.328, 6.567, 12.407], [4.976, 9.723, 9.845], [2.69, 1.112, 6.517], [6.455, 5.709, 13.21], [2.679, 7.095, 12.096], [9.439, 9.665, 11.612], [4.448, 8.495, 10.753], [-0.23, 0.102, 14.334], [8.066, 5.465, 8.952], [6.233, 1.814, 12.028], [8.439, 0.427, 11.74], [8.619, 6.443, 6.399], [5.19, 9.317, 8.286], [2.451, 5.576, 8.709], [8.099, 9.102, 6.065], [5.066, 3.32, 22.756], [3.596, 6.82, 24.143], [2.3, 1.574, 24.518], [3.875, 6.776, 18.674], [4.742, 8.57, 24.569], [3.648, 1.459, 20.393], [8.36, 7.212, 16.449], [7.595, 3.322, 22.566], [6.487, 3.327, 19.104], [6.182, 5.07, 23.047], [0.931, 1.573, 23.044], [1.204, 1.691, 20.801], [1.24, 6.856, 18.982], [6.666, 6.137, 14.744], [0.933, 8.572, 23.041], [-0.235, 5.15, 19.153], [9.994, 1.57, 24.57], [2.46, -0.278, 20.339], [3.709, -0.214, 15.829], [2.301, 8.575, 24.516], [2.299, 5.076, 24.517], [3.596, -0.18, 24.146], [7.894, 3.286, 20.537], [6.423, 8.508, 20.88], [2.56, 3.372, 20.414], [1.937, 5.293, 16.92], [1.296, 3.554, 18.776], [3.714, 8.549, 20.633], [5.168, 8.522, 19.082], [2.346, 6.822, 22.559], [1.17, 8.591, 20.87], [4.74, 5.07, 24.569], [3.949, 3.558, 15.945], [7.55, 5.073, 24.523], [6.503, 1.604, 20.95], [5.272, 1.701, 19.262], [-0.184, 3.323, 22.757], [6.056, -0.147, 19.2], [-0.183, 6.822, 22.756], [9.994, 8.572, 24.569], [8.846, 6.822, 24.149], [8.995, 8.628, 20.773], [8.972, 1.261, 20.27], [2.515, 7.083, 17.202], [8.948, 5.144, 20.752], [7.809, 6.844, 20.49], [3.594, 3.319, 24.147], [7.596, -0.178, 22.564], [3.897, 3.44, 18.661], [7.552, 1.574, 24.524], [7.597, 6.821, 22.565], [0.016, 1.75, 18.973], [1.22, 5.049, 20.884], [6.183, 1.572, 23.049], [6.398, 6.812, 19.006], [1.214, 8.61, 17.004], [3.834, 7.37, 15.8], [2.345, -0.178, 22.56], [5.068, -0.178, 22.757], [8.848, -0.18, 24.147], [-0.183, -0.178, 22.753], [0.931, 5.073, 23.043], [2.608, 6.788, 20.503], [4.742, 1.571, 24.573], [6.184, 8.571, 23.046], [7.725, -0.283, 20.392], [5.07, 6.821, 22.756], [8.846, 3.321, 24.15], [7.551, 8.574, 24.522], [5.328, 5.076, 19.122], [2.343, 3.322, 22.562], [9.993, 5.072, 24.571], [8.6, 9.59, 18.406], [5.66, 1.961, 14.567], [2.084, 1.586, 17.527], [9.378, 3.355, 19.257], [3.78, 5.087, 20.587], [6.008, 4.149, 13.295], [3.35, 9.69, 18.435], [6.448, 5.07, 20.891], [2.398, 3.474, 16.941], [4.856, 8.898, 15.267], [9.084, 4.678, 14.779], [2.109, -0.179, 16.824], [9.254, 9.754, 15.24], [7.931, 5.418, 16.123], [5.543, 1.533, 17.262], [6.166, 4.812, 17.04], [5.766, 8.709, 17.101], [7.841, 9.083, 16.457], [9.185, 6.86, 18.962], [1.078, 3.251, 15.629], [7.692, 3.1, 16.018], [1.157, 0.165, 15.208], [6.607, 9.358, 14.846], [5.807, 2.946, 16.168], [0.889, -0.174, 18.911], [-0.209, 8.531, 19.194], [9.677, 2.978, 15.596]]}, "run_times": ["melt and quench of 2 cells with the learned potential PET-MAD, 64 runs (171 atoms): 2,105 to 7,622 s each on 4 vCPUs (AMD EPYC, Intel Xeon).", "r²SCAN relaxation, 127 runs (171 atoms): 131 to 678 s each on 16 vCPUs (AMD EPYC, Intel Xeon).", "HSE06 single point, 4 runs (171 atoms): 549 to 724 s each on 16 vCPUs (AMD EPYC)."]}